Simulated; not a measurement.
{"formula": "Rh4Zn2GaSn", "space_group": "P4/mmm", "property": "relaxed structure and formation energy", "method": {"name": "r²SCAN", "program": "dft", "known_error": "On alloys and other crystals with few anions or none in our tests, it missed measured formation enthalpies by 0.05 eV per atom and volumes by 1.5% on average. Its competing phases and elements may have used any of our builds. Put on one zero, their energies agreed within 0.13 meV per atom in nine of ten, but about one magnetic run in fifty ended in another state."}, "notes": ["A learned potential took the relaxation's first steps, and DFT finished it. No distortion of lower symmetry was looked for, except any that an order of spins or orbitals brings, so the crystal may be unstable against one.", "The values with spin–orbit coupling rest on a further run, with no atom moved. All the others leave it out.", "The hull is built from a list of measured and predicted phases of these elements, in the same method. Most of those were relaxed by a learned potential and then loosely by DFT, which in a few left the potential's cell as it was.", "In our tests the cohesive energies of 22 transition metals missed by 0.4 eV per atom on average, and a compound carries its elements' errors in proportion.", "The states at the Fermi level are averaged over about 0.1 eV.", "A label such as Zn1 counts that element's sites, in the structure's order.", "Our list of phases has no other structure of this formula, so none was compared.", "r²SCAN puts grey tin, the reference for Sn, about 0.1 eV per atom too far below white tin, the metal (against the real difference in Mehl et al., arXiv:2010.07168). So a metal's formation energy can be about 0.1 eV too high for each Sn atom, as our fit to measured intermetallics also finds, with a wide scatter. That changes its energy above the hull only where elemental Sn is a competing phase."], "structure": {"cell": {"a": 4.306, "c": 6.093}, "sites": [["Rh", "4i", 0, 0.5, 0.258], ["Zn", "1a", 0, 0, 0], ["Zn", "1d", 0.5, 0.5, 0.5], ["Ga", "1b", 0, 0, 0.5], ["Sn", "1c", 0.5, 0.5, 0]], "relaxed_in": "r²SCAN", "before_relaxation": {"source": "a calculated one from the Open Quantum Materials Database", "space_group": "P4/mmm", "cell": {"a": 4.355, "c": 6.16}, "sites": [["Rh", "4i", 0, 0.5, 0.258], ["Zn", "1a", 0, 0, 0], ["Zn", "1d", 0.5, 0.5, 0.5], ["Ga", "1b", 0, 0, 0.5], ["Sn", "1c", 0.5, 0.5, 0]]}}, "values": {"formation_energy_eV_per_atom": -0.608, "energy_above_hull_meV_per_atom": 0, "cohesive_energy_eV_per_atom": 4.46, "band_gap_eV": 0.0, "states_at_fermi_level_per_eV_per_atom": 0.16, "unenhanced_sommerfeld_coefficient_mJ_per_K2_per_mol_of_atoms": 0.38, "density_g_per_cm3": 10.74, "volume_Å3_per_atom": 14.12, "magnetic_order": "none", "formation_energy_with_spin_orbit_eV_per_atom": -0.604, "band_gap_with_spin_orbit_eV": 0.0, "states_at_fermi_level_with_spin_orbit_per_eV_per_atom": 0.16, "dimensions_of_bonding": 3, "is_polar": false, "nearest_neighbours_Å": {"Rh–Ga": 2.61, "Rh–Zn": 2.61, "Rh–Sn": 2.67}, "neighbours": {"Rh": "4 Zn (2 at 2.61 and 2 at 2.67 Å), 2 Ga at 2.61 Å, 2 Sn at 2.67 Å and 5 Rh (1 at 2.95 and 4 at 3.05 Å)", "Zn1": "8 Rh at 2.67 Å, 4 Sn at 3.05 Å and 2 Ga at 3.05 Å", "Zn2": "8 Rh at 2.61 Å, 4 Ga at 3.05 Å and 2 Sn at 3.05 Å", "Ga": "8 Rh at 2.61 Å and 6 Zn at 3.05 Å", "Sn": "8 Rh at 2.67 Å and 6 Zn at 3.05 Å"}, "lowest_mixture_of_other_formulas": [{"formula": "Rh3Zn2Sn", "space_group": "P-3m1", "share_of_atoms": 0.562, "formation_energy_eV_per_atom": -0.543, "structure_is_by_analogy": true}, {"formula": "Rh3ZnGa2", "space_group": "P-3m1", "share_of_atoms": 0.375, "formation_energy_eV_per_atom": -0.719, "structure_is_by_analogy": true}, {"formula": "RhSn", "space_group": "Pnma", "share_of_atoms": 0.062, "formation_energy_eV_per_atom": -0.488, "structure_is_by_analogy": true}], "energy_above_that_mixture_meV_per_atom": -2}, "notes_on_the_results": {"notes": ["The formation energy is relative to fcc Rh, hcp Zn, α-Ga and grey Sn.", "The RhSn in the mixture lies 27 meV per atom below a measured form, which is in space group P2_13 (COD 1538742).", "No lower state came from starting with parallel spins."]}, "run_times": {"relaxation_and_ground_state": ["The learned potential PET-MAD, first guess at the structure, which DFT may not use (8 atoms): 10 s on 4 vCPUs (AMD EPYC).", "r²SCAN single point, 5 runs (8 atoms): from 6 s (256 k-points, light settings) to 12 s (256 k-points, spin-polarised, light settings) on 4 vCPUs (AMD EPYC), summing to 46 s.", "r²SCAN relaxation (8 atoms, 360 k-points, 4 steps): 17 s on 4 vCPUs (AMD EPYC).", "r²SCAN single point with band energies (8 atoms, 392 k-points, bands at 193 k-points): 15 s on 4 vCPUs (AMD EPYC).", "r²SCAN single point with density of states (8 atoms, 245 k-points, 1,960-point k-mesh for the density of states): 11 s on 4 vCPUs (AMD EPYC).", "r²SCAN+SOC single point with density of states (8 atoms, 245 k-points, 1,960-point k-mesh for the density of states): 21 s on 16 vCPUs (AMD EPYC).", "Together these used 12 vCPU-minutes."]}}